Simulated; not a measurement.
{"formula": "InTaCl6", "space_group": "R-3m", "property": "electric field gradients and quadrupole couplings", "method": {"name": "r²SCAN+rVV10", "program": "dft", "known_error": "In our tests on 74 crystals, 83 quadrupole couplings of various elements lay typically 10% from the measured ones, and within 25% four times in five, though small ones can be far off."}, "notes": ["The gradients are for atoms at rest. Vzz is the tensor's principal value of largest size. A coupling is the size of eQVzz/h, for the isotope's tabulated quadrupole moment Q (Stone, IAEA, INDC(NDS)-0833, 2021).", "Spin–orbit coupling is left out, which can move the gradients at and beside In and Ta. In our tests it moved some heavy elements' by next to nothing, and Bi's in Bi₂Se₃ by over half.", "The remaining notes are on the crystal's structure and ground state.", "The gap of a halide in r²SCAN+rVV10 is typically 25 to 35% too narrow, by our tests."], "caution": "The crystal's structure or ground state is in some doubt; see the notes after the results.", "values": {"sites": {"In": {"Vzz_1e21_V_per_m2": -1.19, "asymmetry": 0.01, "isotope": "115In", "quadrupole_coupling_size_MHz": 22.2, "highest_NQR_line_MHz": 3.7}, "Ta": {"Vzz_1e21_V_per_m2": -1.09, "asymmetry": 0.01, "isotope": "181Ta", "quadrupole_coupling_size_MHz": 83.3, "highest_NQR_line_MHz": 17.9}, "Cl": {"Vzz_1e21_V_per_m2": 7.92, "asymmetry": 0.46, "Vzz_axis": "towards a neighbouring Ta", "isotope": "35Cl", "quadrupole_coupling_size_MHz": 15.6, "highest_NQR_line_MHz": 8.09}}}, "structure": {"cell": {"a": 9.416, "c": 8.436}, "sites": [["In", "3a", 0, 0, 0], ["Ta", "3b", 0, 0, 0.5], ["Cl", "18h", 0.1171, 0.8829, 0.6629]], "relaxed_in": "r²SCAN+rVV10", "starting_structure": "a calculated one from the Alexandria database"}, "ground_state": {"method": "r²SCAN+rVV10", "program": "dft", "energy_above_hull_meV_per_atom": 33, "magnetic_order": "none"}, "notes_on_the_results": {"notes": ["By Löwdin's projections, Cl's p orbital along the axis of Vzz holds 1.69 electrons, and the two across it 1.82 each on average. These counts move charge from anions to cations, so they compare only between sites with like neighbours, and to about 0.03 electron. In our tests an imbalance of under 0.2 electron followed the gradient poorly.", "The remaining notes are on the crystal's structure and ground state.", "The crystal's relaxation began in space group C2/m with 8 atoms in the primitive cell, and ended within 0.03 Å of the higher symmetry of space group R-3m.", "The crystal's strongest bonds, judged by their lengths, formed layers before its relaxation, and now form a three-dimensional network.", "Another structure of this formula, one built by analogy with a form of TlTaCl₆, in space group Cc, lies 24 meV per atom below the crystal."]}, "run_times": {"this_property": ["r²SCAN+rVV10 single point with electric field gradients (8 atoms, 192 k-points): 26 s on 4 vCPUs (Intel Xeon).", "r²SCAN+rVV10 single point (8 atoms, 192 k-points): 43 s on 4 vCPUs (Intel Xeon).", "Together these used 4.6 vCPU-minutes."]}}